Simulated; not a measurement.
{"formula": "AgRhO2", "space_group": "R-3m", "property": "point defect", "of": {"defect": "F on O's site"}, "method": {"name": "r²SCAN supercell at one k-point, searched from several starting structures in PBEsol, corrected for its size, and set against HSE06's band edges", "program": "VASP 6.6.1, with our DFT code for the band edges and the permittivity, and pydefect 0.10.1 for the correction", "known_error": "Twenty donors' levels were 0.15 eV from measured ones on average, but the seven deeper than 0.1 eV were 0.4 off and the worst 1.4; formation energies were 0.5 eV off for Schottky and Frenkel pairs, nearly all in halides, and a like calculation of neutral oxygen vacancies was 0.8 eV off."}, "notes": ["Charges from +1 to −1 were calculated, in a supercell of 72 atoms whose images lie 9.9 Å apart. There, at one mean-value k-point, away from Γ, VASP relaxed ten defect structures with PBEsol, and then, with r²SCAN, the best at each charge that the defect held. A relaxation stops, often at its first step in the second functional, once it is predicted to gain under 4 meV more in the first or 8 meV in the second, and that gain is counted. One that runs out of steps may have up to 50 meV left. The size correction (after Kumagai and Oba) uses a static permittivity of 11.8 to 12.4 by axis.", "F₂ and O₂ are taken as no richer than at 1000 K and 1 bar, and all else is at 0 K.", "Only the nearest neighbours are listed, so longer bonds may be left out.", "The remaining notes are on the crystal's structure and ground state.", "r²SCAN puts Cu's and Ag's filled d levels too high, so such a compound's gap is typically 0.8 to 1.5 eV too narrow, and can close."], "caution": "Some of these results are doubtful; see the notes after them.", "values": {"host_band_gap_eV": 2.11, "stable_charges": [1, 0], "further_charges_may_be_stable": true, "transition_levels": [{"charges": "+1/0", "above_valence_band_eV": 2.06, "below_conduction_band_eV": 0.04, "kind": "shallow donor"}], "formation_energy_with_fermi_level_at_valence_band_top_eV": {"+1": 0.28, "0": 2.35}, "formation_energy_with_fermi_level_in_mid_gap_eV": 1.34, "growth_for_these_energies": {"favours_the_defect": "most", "chemical_potentials_from_elements_at_0_K_eV": {"F": -2.53, "O": -1.27}, "in_equilibrium_with": ["solid Ag₂F from the Materials Project", "solid Rh₂O₃ from the Materials Project"]}}, "structure": {"cell": {"a": 3.075, "c": 18.684}, "sites": [["Ag", "3a", 0, 0, 0], ["Rh", "3b", 0, 0, 0.5], ["O", "6c", 0, 0, 0.1126]], "relaxed_in": "r²SCAN", "starting_structure": "a calculated one from the Materials Project"}, "ground_state": {"method": "r²SCAN", "program": "our DFT code", "energy_above_hull_meV_per_atom": 0, "magnetic_order": "none"}, "notes_on_the_results": {"notes": ["Aligned by the mean electrostatic potential, HSE06's valence-band top lies 0.87 eV below r²SCAN's, and its conduction-band bottom 0.42 eV above r²SCAN's, whose gap is 0.82 eV with the supercell's settings. Unless it is said below, a deep level stays put while those edges move, so its depth changes by that edge's shift.", "The level (+1/0) is shallow: no deeper state of its electron was found by a search that began in PBEsol, and a hydrogen-like model with a calculated band mass of 0.47 free-electron masses binds it by roughly 0.044 eV.", "At a charge of +1, it has 1 Ag at 2.15 Å and 3 Rh at 2.15 Å, where O had 3 Rh at 2.04 Å and 1 Ag at 2.10 Å.", "This method can miss carriers that trap themselves on low-spin Co in its oxides, so it may miss one on Rh here, and a shallow level may in truth be deep. At a charge of −1 the extra electrons spread widely from each of the search's usual starting structures that settled in PBEsol, whose conduction band lies too low. So four distorted starting structures were relaxed again at a k-point where that band lies 0.37 eV higher. None gave a settled structure with those electrons localised in the gap. A DX centre isn't ruled out.", "With the Fermi level at the valence-band top, the formation energy is 4.87 eV at a charge of −1. By these runs that charge is never stable, and in a larger cell the defect may not keep it."]}, "run_times": {"this_property": ["Our DFT code, r²SCAN single point (4 atoms, 256 k-points): 4 s on 4 vCPUs (AMD EPYC).", "Our DFT code, HSE06 single point with band energies (4 atoms, 432 k-points, bands at 4 k-points): 52 s on 16 vCPUs (AMD EPYC).", "Our DFT code, r²SCAN single point with band energies (4 atoms, 432 k-points, bands at 4 k-points): 4 s on 4 vCPUs (AMD EPYC).", "Our DFT code, r²SCAN DFPT Γ-point phonons, permittivity and Born charges with their ground state (4 atoms, 400 k-points, further k-points of its own for the field's response): 33 s on 4 vCPUs (Intel Xeon).", "pydefect, finite-size charge corrections, 10 runs: 2 to 4 s each on 4 vCPUs, summing to 30 s.", "Its runs, timed or not, include those on the perfect crystal, and any on an element, but not those behind its hull of competing phases."]}}